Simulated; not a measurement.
{"formula": "Tb2Co3Ga9", "space_group": "Cmcm", "property": "plasma frequency and Fermi velocity", "method": {"name": "r²SCAN", "program": "Our DFT code and BoltzTraP2 26.3.1", "known_error": "In our tests on 28 metals, its plasma frequencies missed the measured ones by 13% in the median and were mostly too high, most of all in the magnets Fe and FeSn, at 1.7 and 2.6 times the measured."}, "notes": ["BoltzTraP2 interpolated the bands from 3960 irreducible k-points. The sums over the Fermi surface are at 300 K, without spin–orbit coupling. The plasma frequency is Drude's, unscreened. All electrons are taken to have one mean free path λ, which isn't calculated. Correlations that make electrons heavier are left out.", "The remaining notes are on the crystal's structure and ground state.", "Tb is calculated as trivalent, with its 4f electrons held in the core, so their moment and levels are left out. Its PAW file is pslibrary's, regenerated with an added f projector that was set by agreement with VASP."], "structure": {"cell": {"a": 12.602, "b": 7.303, "c": 9.378}, "sites": [["Tb", "8g", 0.1648, 0.1674, 0.25], ["Co", "4a", 0, 0, 0], ["Co", "8e", 0.3291, 0, 0], ["Ga", "4c", 0, 0.877, 0.25], ["Ga", "8f", 0, 0.3355, 0.0581], ["Ga", "8g", 0.106, 0.5587, 0.25], ["Ga", "16h", 0.166, 0.1679, 0.5699]], "relaxed_in": "r²SCAN", "starting_structure": "a calculated one from the Materials Project"}, "values": {"plasma_frequency_eV": 2.92, "rms_fermi_velocity_1e5_m_per_s": 3.74, "resistivity_times_mean_free_path_1e-16_ohm_m2": 23.3, "lowest_plasma_frequency_eV": 2.34, "highest_plasma_frequency_eV": 3.23, "resistivity_times_mean_free_path_along_best_axis_1e-16_ohm_m2": 19.4, "resistivity_times_mean_free_path_along_worst_axis_1e-16_ohm_m2": 36.0}, "ground_state": {"method": "r²SCAN", "program": "our DFT code", "energy_above_hull_meV_per_atom": 0, "magnetic_order_without_4f_moments": "none"}, "notes_on_the_results": {"notes": ["The plasma frequency is 3.23 eV along a, 3.10 along b and 2.34 along c, with a root mean square of 2.92. On their own k-mesh, these sums have 0.36 states per eV and atom at the Fermi level.", "The resistivity times λ is 19.4 × 10⁻¹⁶ Ω m² along a, 20.3 along b and 36.0 along c, with a harmonic mean of 23.3."]}, "run_times": {"this_property": ["Our DFT code, r²SCAN single point with band energies, 16 runs (28 atoms, 128 k-points): from 19 s (bands at 40 k-points) to 3.4 min (bands at 792 k-points) on 16 vCPUs, summing to 29 min.", "BoltzTraP2, band interpolation and Boltzmann transport, 5 runs (28 atoms, 7 bands): from 3 s (40 irreducible k-points) to 17 s (1,546 irreducible k-points) on 4 vCPUs (AMD EPYC), summing to 33 s.", "BoltzTraP2, band interpolation and Boltzmann transport (28 atoms, 7 bands, 3,960 irreducible k-points): 51 s on 32 vCPUs (AMD EPYC).", "Together these used 8.3 vCPU-hours."]}}